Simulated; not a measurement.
{"formula": "Ni3Sn", "space_group": "Pm-3m", "property": "surface energy and work function", "of": {"face": "(1 1 0)", "termination": "half a plane of Ni, with NiSn at 1.30 Å beneath it as cut"}, "method": {"name": "r²SCAN on a slab", "program": "dft", "known_error": "In our r²SCAN tests, work functions were 0.2 eV too low on average and up to 0.7 (37 faces of 16 crystals), and five elements' mean surface energies within 21% of measurement; compounds' are untested."}, "notes": ["The slab has no spin, so any moment that Ni would take up at the face is left out.", "The surface stress is rough: in our test on one face of a metal, it went from 0.8 to 1.9 N/m with the mesh and the thickness.", "The cut leaves half of one plane on each side, and a face that ends in a whole plane can have very different values.", "The cut breaks 31.2 Ni–Ni (2.61 Å) and 31.2 Ni–Sn (2.61 Å) bonds per nm², for the two new faces together.", "The slab is bare and stoichiometric. A learned potential (PET-OMat) chose its cut and starting positions, from which r²SCAN relaxed it. A reconstruction may have been missed, and no other thickness was tried.", "The values leave out spin–orbit coupling."], "values": {"surface_energy_J_per_m2": 1.86, "work_function_eV": 4.2, "tensile_surface_stress_averaged_over_directions_N_per_m": 1.6, "outer_atoms_move_out_from_slab_middle_A": {"Ni": -0.31}}, "structure": {"cell": {"a": 3.688}, "sites": [["Ni", "3c", 0, 0.5, 0.5], ["Sn", "1a", 0, 0, 0]], "relaxed_in": "r²SCAN", "starting_structure": "a measured one from the Crystallography Open Database", "slab": {"atoms": 48, "thickness_A": 15.6, "surface_cell": {"a": 5.22, "b": 7.38, "gamma": 90.0}}}, "ground_state": {"method": "r²SCAN", "program": "dft", "energy_above_hull_meV_per_atom": 6, "magnetic_order": "none"}, "notes_on_the_results": {"notes": ["Another cut of this face gives 1.96 J/m², as the mean of its two sides.", "Another cut of this face gives 1.95 J/m²."]}, "run_times": {"this_property": ["The learned potential PET-OMat, first guess at the structure, which DFT may not use (4 atoms): 8 s on 4 vCPUs (AMD EPYC).", "The learned potential PET-OMat, screening and relaxations of candidate slabs, 3 runs (at most 112 atoms): from 28 s (1 face) to 95 s (8 faces) on 16 vCPUs (AMD EPYC), summing to 2.6 min.", "r²SCAN relaxation in a fixed cell, 5 runs (cell with vacuum): from 56 s (16 atoms, 100 k-points, 3 steps) to 3.3 min (48 atoms, 35 k-points, 4 steps) on 16 vCPUs (AMD EPYC), summing to 9.8 min.", "r²SCAN single point, 4 runs (cell with vacuum): from 41 s (28 atoms, 121 k-points) to 6.4 min (48 atoms, 88 k-points) on 16 vCPUs (AMD EPYC), summing to 11 min.", "r²SCAN single point, 5 runs: from 10 s (4 atoms, 4,050 k-points) to 83 s (8 atoms, 2,200 k-points) on 4 vCPUs (AMD EPYC), summing to 3.5 min.", "Together these used 6.6 vCPU-hours.", "These runs were for 5 cuts of its faces together."]}}